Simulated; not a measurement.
{"fragment": "MoCl2", "formula": "MoCl2", "face": "tetragonal MoSi₂(110)", "about": "Part of a network of reactions for the thermal atomic layer deposition of MoSi2 on itself. The slab was cut from the crystal at rev-vdW-DF2's lattice (a = 3.215, c = 7.867 Å), and is 6.8 Å thick, with its lowest 50% of atoms held and Mo and Si outermost. In rev-vdW-DF2 its surface energy is 8% above that of the lowest face that was tried, (112), at chemical potentials midway between those of the film's equilibria with its two neighbouring solids. In rev-vdW-DF2's tests of this slab with Cl, CO and an adatom, a finer k-mesh than the energies' moved an energy of adsorption by up to 0.005 eV (0.2%), a wider cell (where the site was the same) by 0.007 eV (0.3%), and more held layers by 0.04 eV (2.1%), where the percentages are of those energies' mean size. The film is taken to be this form of the crystal, though it may grow in another, or be amorphous.", "method": "Plane-wave PAW DFT. rev-vdW-DF2 made the structures and vibrations, from starts that learned potentials proposed, and r²SCAN+rVV10, optB88-vdW and RPBE are single points on those structures. optB88-vdW is close kin to rev-vdW-DF2, so their agreement shows little, and RPBE has no dispersion, so it binds large fragments too weakly. A star marks what is adsorbed. Each fragment is alone in its cell on a clean face, where a film that grows is crowded and rough. Energies are electronic, with no zero-point energy unless they say so. The slab is Mo28Si56, with its lowest 42 atoms held, in a cell of 1.25 nm² by 22.5 Å, with a dipole correction. Its k-mesh is 2×2 shifted for structures and 3×3 for energies, which are extrapolated from a Gaussian smearing of 0.2 eV. Each energy had a search for lower electronic states. rev-vdW-DF2's also tested for a magnet, and the other methods have spin only where it found one. Free molecules and solids were relaxed in rev-vdW-DF2 too, in cells and meshes of their own, and each method has one cutoff for them and the slab. Atoms count as bonded within 1.22 times the sum of their covalent radii plus 0.1 Å, and hollows of different stacking aren't told apart. Wavenumbers are with the slab held still, so by the reduced mass the stretch of a bond to one of its atoms is too low, by up to about half where that atom is much the lighter.", "search": "The learned potential PET-MAD relaxed 112 starts, which were made by docking it at random sites. It then tried 64 changes to the lowest. Another learned potential relaxed 144 more starts. DFT relaxed 2 of the proposed structures.", "known_errors": ["Against 9 binding energies of H, O and small molecules on Ru, Rh and Ir, derived from measurements, the mean absolute error was 0.33 eV (29% of the mean size) in rev-vdW-DF2, 0.49 (43%) in r²SCAN+rVV10, 0.33 (29%) in optB88-vdW and 0.29 (25%) in RPBE. In rev-vdW-DF2, all of them were too strong. RPBE's error is mostly that of NH₃ and two alkanes, which it binds too weakly or not at all. In rev-vdW-DF2, 7 differences between them of over 0.2 eV (0.61 on average) were 25% off, and 100% had the right sign. So rev-vdW-DF2 missed our pass mark (0.2 eV and 25%, with differences under 50% off and 85% right in sign). Trends between faces are barely tested. No measured case had a halogen, a precursor or a large ligand, or was on Mo or a compound.", "In all 26 whole reactions that were checked against tabulated enthalpies (of metal halides, carbonyls and RuO₄), all four methods put the way from the gaseous precursor to the film too far uphill, by a mean 1.6 to 1.9 eV a molecule (47% to 57% of the mean size). Their spread doesn't show this error, and how it's shared among the steps is unknown.", "A random 75 early fragments were searched again, about three times as hard and from another seed. In rev-vdW-DF2 that found a state over 0.1 eV lower (3% of a mean formation energy) in 6 of them, by at most 0.8 eV. The larger ones among them had had about 50 to 65 starts on PET-MAD, where later ones have 112."], "formation_energy_eV": {"reaction": "Mo(solid) + 2 HCl(g) → MoCl2* + H2(g)", "rev-vdW-DF2": -2.27, "r²SCAN+rVV10": -2.61, "optB88-vdW": -2.44, "RPBE": -1.55, "range": "1.06 eV, 48% of their mean size (0.34 eV without RPBE)", "signs": "agree"}, "in_rev-vdW-DF2": {"bonded": "Mo to 2 Mo and 2 Si; Cl to 1 Mo (×2)", "bonds_to_the_slab_Å": {"Mo1–Si(s)": [2.35, 2.35], "Mo1–Mo(s)": [2.96, 2.98], "Cl2–Mo(s)": [2.56], "Cl3–Mo(s)": [2.56]}, "own_bonds_Å": {"Mo1–Cl2": 2.38, "Mo1–Cl3": 2.38}, "bader_charge_e": -0.69, "bader_charges_e": {"Mo1": 0.49, "Cl2": -0.59, "Cl3": -0.59}, "work_function_eV": {"clean": 4.45, "with_it": 4.54}, "d_band_centre_of_the_bonded_atoms_when_clean_eV": -0.11, "moment_of_the_cell_μB": 0.88, "largest_move_of_a_slab_atom_Å": 0.2, "wavenumbers_cm-1": "37 53 76 160 169 171 200 287 335", "poses_and_their_eV_above_it_on_the_structures_mesh": [["Mo to 2 Mo and 2 Si; Cl to 1 Mo (×2)", 0.0], ["Mo to 2 Mo and 2 Si; Cl to 1 Mo (×2)", 0.02]], "structure_Å": "Mo1 0.00 0.00 1.88; Cl2 -1.78 1.43 2.55; Cl3 1.78 -1.43 2.54; Si(s) -0.97 -1.16 0.08; Si(s) 0.99 1.15 0.08; Mo(s) -1.70 1.51 -0.02; Mo(s) 1.72 -1.52 -0.02"}, "run_times": ["a search for a fragment's poses with the learned potential PET-MAD (87 atoms): 387 s on 16 vCPUs (AMD EPYC).", "relaxations with a learned potential, and not DFT (87 atoms): 14 s on one shared H100.", "rev-vdW-DF2 relaxation of a slab, 3 runs (84 to 87 atoms): 23 to 215 s each on 16 vCPUs (AMD EPYC, Intel Xeon).", "rev-vdW-DF2 single point on a slab, with a search for lower electronic states, 3 runs (84 to 87 atoms): 35 to 324 s each on 16 vCPUs (AMD EPYC, Intel Xeon).", "r²SCAN+rVV10 single point on a slab, with a search for lower electronic states, 2 runs (84 to 87 atoms): 251 to 438 s each on 16 vCPUs (AMD EPYC, Intel Xeon).", "optB88-vdW single point on a slab, with a search for lower electronic states, 2 runs (84 to 87 atoms): 63 to 183 s each on 16 vCPUs (AMD EPYC, Intel Xeon).", "RPBE single point on a slab, with a search for lower electronic states, 2 runs (84 to 87 atoms): 101 to 341 s each on 16 vCPUs (Intel Xeon).", "rev-vdW-DF2 force constants of an adsorbate by finite differences in the DFT code (87 atoms): 662 s on 16 vCPUs (Intel Xeon)."]}